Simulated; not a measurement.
{"formula": "HfGe2F8", "space_group": "C2/m", "property": "infrared spectrum", "method": {"name": "r²SCAN+rVV10, from the harmonic vibrations at Γ and the Born charges, with the response to a field in r²SCAN", "program": "dft", "known_error": "In our tests of r²SCAN on 200 measured infrared and Raman lines of 41 crystals, half of the frequencies were within 1.6% and nine in ten within 7%, soft ones worst, but no intensity was compared with a measurement."}, "notes": ["By symmetry, the optical modes are 9Ag + 6Bg, seen in Raman spectra alone; and 6Au + 9Bu, seen in infrared spectra alone.", "Only a few kinds of bond are examined in naming a mode's motion, so it may also stretch others.", "The lines are at their harmonic, transverse frequencies. Stability away from Γ wasn't calculated. Intensities are areas, averaged over directions and for a mole of the formula as it's written. A relative one has the largest as 100, and is null where symmetry forbids the line. Brackets give the direction of the field that is absorbed. Only the main shares of the kinetic energy are given.", "The values leave out spin–orbit coupling.", "The remaining notes are on the crystal's structure and ground state.", "The gap of a halide in r²SCAN+rVV10 is typically 25 to 35% too narrow, by our tests."], "values": {"infrared_active_lines": 15, "strongest_line_cm-1": 54, "its_intensity_km_per_mol": 1097, "total_intensity_km_per_mol": 4571, "highest_polar_longitudinal_frequency_cm-1": 620, "lines": [{"frequency_cm-1": 54, "symmetry": "Bg", "relative_intensity": null, "raman_active": true, "kinetic_energy": "F 91%"}, {"frequency_cm-1": 54, "symmetry": "Au (∥ b)", "relative_intensity": 100, "raman_active": false, "kinetic_energy": "F 56%, Ge 44%"}, {"frequency_cm-1": 65, "symmetry": "Bu (⊥ b)", "relative_intensity": 58, "raman_active": false, "kinetic_energy": "F 63%, Ge 26%"}, {"frequency_cm-1": 91, "symmetry": "Bg", "relative_intensity": null, "raman_active": true, "kinetic_energy": "F 85%"}, {"frequency_cm-1": 100, "symmetry": "Bu (⊥ b)", "relative_intensity": 0, "raman_active": false, "kinetic_energy": "F 38%, Hf 32%, Ge 30%"}, {"frequency_cm-1": 100, "symmetry": "Ag", "relative_intensity": null, "raman_active": true, "kinetic_energy": "Ge 69%, F 31%"}, {"frequency_cm-1": 101, "symmetry": "Au (∥ b)", "relative_intensity": 0, "raman_active": false, "kinetic_energy": "F 77%"}, {"frequency_cm-1": 117, "symmetry": "Au (∥ b)", "relative_intensity": 1, "raman_active": false, "kinetic_energy": "F 92%"}, {"frequency_cm-1": 118, "symmetry": "Bg", "relative_intensity": null, "raman_active": true, "kinetic_energy": "Ge 68%, F 32%"}, {"frequency_cm-1": 138, "symmetry": "Ag", "relative_intensity": null, "raman_active": true, "kinetic_energy": "F 58%, Ge 42%"}, {"frequency_cm-1": 149, "symmetry": "Bu (⊥ b)", "relative_intensity": 24, "raman_active": false, "kinetic_energy": "Ge 49%, F 39%"}, {"frequency_cm-1": 174, "symmetry": "Au (∥ b)", "relative_intensity": 3, "raman_active": false, "kinetic_energy": "F 78%, Hf 21%"}, {"frequency_cm-1": 177, "symmetry": "Ag", "relative_intensity": null, "raman_active": true, "kinetic_energy": "F 51%, Ge 49%"}, {"frequency_cm-1": 184, "symmetry": "Bu (⊥ b)", "relative_intensity": 10, "raman_active": false, "kinetic_energy": "F 68%, Hf 25%"}, {"frequency_cm-1": 188, "symmetry": "Bg", "relative_intensity": null, "raman_active": true, "kinetic_energy": "F 98%"}, {"frequency_cm-1": 219, "symmetry": "Bu (⊥ b)", "relative_intensity": 2, "raman_active": false, "kinetic_energy": "F 87%"}, {"frequency_cm-1": 241, "symmetry": "Ag", "relative_intensity": null, "raman_active": true, "kinetic_energy": "F 98%"}, {"frequency_cm-1": 248, "symmetry": "Bg", "relative_intensity": null, "raman_active": true, "kinetic_energy": "F 95%"}, {"frequency_cm-1": 254, "symmetry": "Au (∥ b)", "relative_intensity": 0, "raman_active": false, "kinetic_energy": "F 87%"}, {"frequency_cm-1": 278, "symmetry": "Ag", "relative_intensity": null, "raman_active": true, "kinetic_energy": "F 84%, Ge 16%"}, {"frequency_cm-1": 284, "symmetry": "Bu (⊥ b)", "relative_intensity": 3, "raman_active": false, "kinetic_energy": "F 93%"}, {"frequency_cm-1": 319, "symmetry": "Ag", "relative_intensity": null, "raman_active": true, "kinetic_energy": "F 98%"}, {"frequency_cm-1": 404, "symmetry": "Bu (⊥ b)", "relative_intensity": 54, "raman_active": false, "kinetic_energy": "F 82%"}, {"frequency_cm-1": 411, "symmetry": "Au (∥ b)", "relative_intensity": 73, "raman_active": false, "kinetic_energy": "F 77%, Hf 19%"}, {"frequency_cm-1": 435, "symmetry": "Bg", "relative_intensity": null, "raman_active": true, "kinetic_energy": "F 98%"}, {"frequency_cm-1": 443, "symmetry": "Bu (⊥ b)", "relative_intensity": 13, "raman_active": false, "kinetic_energy": "F 85%"}, {"frequency_cm-1": 444, "symmetry": "Ag", "relative_intensity": null, "raman_active": true, "kinetic_energy": "F 100%"}, {"frequency_cm-1": 491, "symmetry": "Ag", "relative_intensity": null, "raman_active": true, "kinetic_energy": "F 80%, Ge 20%", "motion": "stretches Ge–F"}, {"frequency_cm-1": 522, "symmetry": "Bu (⊥ b)", "relative_intensity": 76, "raman_active": false, "kinetic_energy": "F 82%, Ge 16%", "motion": "stretches Ge–F"}, {"frequency_cm-1": 600, "symmetry": "Ag", "relative_intensity": null, "raman_active": true, "kinetic_energy": "F 99%"}]}, "structure": {"cell": {"a": 9.212, "b": 7.24, "c": 5.093, "beta": 104.22}, "sites": [["Hf", "2a", 0, 0, 0], ["Ge", "4i", 0.3565, 0, 0.7154], ["F", "4i", 0.1309, 0, 0.7346], ["F", "4i", 0.3843, 0, 0.0846], ["F", "8j", 0.1279, 0.1963, 0.218]], "relaxed_in": "r²SCAN+rVV10", "starting_structure": "a calculated one from the Alexandria database"}, "ground_state": {"method": "r²SCAN+rVV10", "program": "dft", "energy_above_hull_meV_per_atom": 76, "magnetic_order": "none"}, "notes_on_the_results": {"notes": ["The Born charges, as means over directions and each element's atoms, are 5.08 for Hf, 2.90 for Ge and −1.36 for F. A line's dipole needn't follow from the mean Born charges, since their principal values run from −3.04 to −0.49 for F."]}, "run_times": {"this_property": ["r²SCAN+rVV10 finite-difference Γ-point phonons with their ground state (11 atoms, 60 k-points): 74 s on 16 vCPUs (Intel Xeon).", "r²SCAN DFPT permittivity and Born charges with their ground state (11 atoms, 60 k-points, further k-points of its own for the field's response): 60 s on 4 vCPUs (Intel Xeon Platinum 8488C).", "Together these used 24 vCPU-minutes."]}}